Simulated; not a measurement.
{"formula": "CuCr2O7·2H2O", "space_group": "P2_1/c", "property": "orbital make-up of the electronic states", "method": {"name": "r²SCAN+U+rVV10 (U = 3 eV on Cu and 1 eV on Cr), with Löwdin's projections of the states", "program": "our DFT code", "known_error": "In our tests on eleven compounds of Cr to Ni, VASP's U, which acts on other orbitals than our DFT code's, gave the d states 1 to 9 points more of the valence edge, in one made the lowest empty state another band's, and moved the d states' centre up by up to 0.4 eV and the anion's p down by up to 0.6 in the five where those were compared, while another choice of orbitals often changes a share by 10 to 60% of itself."}, "notes": ["Our DFT code projects the states on free atoms' orbitals, made orthogonal by Löwdin's method, and our own script averages over energy, so counts and shares are approximate.", "A shell's centre is the mean energy of the middle 80% of its filled states, over all its element's atoms, and its marks are the means around their 10% and 90% points. Its count includes its share of the bonds, so a formally empty shell has one too.", "What a shell has below the lowest energy that is counted, as in the 2s bands of N, O and F, is left out, so its count can be short.", "Energies are from the valence-band top, and states are counted down to −12 eV. A shell may have gaps between its marks, so its centre is a mean and needn't be a level. Weight in a distant band can pull a mark far out, and the centre too.", "The U lowers the filled states of the shell that it acts on and raises the empty ones, so these figures depend on its size.", "The shares of the highest filled and the lowest empty state are means over any states that are degenerate with them. Those within 0.3 eV can differ, since a flatter band nearby can outweigh that state.", "The rest of the states lies in shells that aren't named, such as most elements' outer s, or in no orbital, as between the atoms. Most metals' empty p shells aren't projected on, so their neighbours' counts and shares take in part of that weight.", "The remaining notes are on the crystal's structure and ground state.", "In our tests on ten oxides and oxychlorides of divalent Cu, the gap in r²SCAN with a U missed measured ones by 0.4 eV on average, and was from 1.0 too narrow to 0.4 too wide.", "r²SCAN+U+rVV10 can choose the wrong magnetic order, or give one to a crystal that really has none."], "caution": "The crystal's structure or ground state is in some doubt; see the notes after the results.", "values": {"filled_shells": {"Cu 3d": {"electrons_per_atom": 9.1, "centre_eV": -2.94, "lower_mark_eV": -5.2, "upper_mark_eV": -0.9}, "Cr 3d": {"electrons_per_atom": 3.9, "centre_eV": -3.77, "lower_mark_eV": -4.9, "upper_mark_eV": -2.2}, "O 2p": {"electrons_per_atom": 4.7, "centre_eV": -2.66, "lower_mark_eV": -5.7, "upper_mark_eV": -0.6}, "H 1s": {"electrons_per_atom": 0.3, "centre_eV": -6.95, "lower_mark_eV": -7.5, "upper_mark_eV": -4.0}}, "shares_within_0.3_eV_of_the_valence_band_top_percent": {"O 2p": 69, "Cu 3d": 25, "Cr 3d": 3, "the rest": 3}, "shares_within_0.3_eV_of_the_conduction_band_bottom_percent": {"Cr 3d": 37, "O 2p": 31, "Cu 3d": 27, "the rest": 5}, "shares_of_the_highest_filled_state_percent": {"O 2p": 58, "Cu 3d": 34, "Cr 3d": 4, "the rest": 3}, "shares_of_the_lowest_empty_state_percent": {"Cr 3d": 35, "Cu 3d": 30, "O 2p": 28, "the rest": 6}, "other_spins_edge_below_the_valence_band_top_eV": 0.03, "other_spins_edge_above_the_conduction_band_bottom_eV": 0.27, "top_and_bottom_have_opposite_spins": false}, "structure": {"cell": {"a": 7.239, "b": 7.487, "c": 13.075, "beta": 106.37}, "sites": [["Cu", "4e", 0.1746, 0.1345, 0.3811], ["Cr", "4e", 0.2931, 0.5134, 0.2816], ["Cr", "4e", 0.3212, 0.7467, 0.4874], ["O", "4e", 0.1516, 0.1226, 0.8248], ["O", "4e", 0.1492, 0.6077, 0.9311], ["O", "4e", 0.1614, 0.6316, 0.1868], ["O", "4e", 0.1756, 0.2215, 0.5216], ["O", "4e", 0.1942, 0.0456, 0.2438], ["O", "4e", 0.2287, 0.591, 0.5396], ["O", "4e", 0.4102, 0.6514, 0.389], ["O", "4e", 0.4529, 0.0916, 0.7445], ["O", "4e", 0.4989, 0.6614, 0.0716], ["H", "4e", 0.0642, 0.1812, 0.5444], ["H", "4e", 0.0937, 0.5423, 0.7128], ["H", "4e", 0.1864, 0.1491, 0.0315], ["H", "4e", 0.3187, -0.0102, 0.2476]], "relaxed_in": "r²SCAN+U+rVV10 (U = 3 eV on Cu and 1 eV on Cr)", "starting_structure": "a measured one from the Crystallography Open Database"}, "ground_state": {"method": "r²SCAN+U+rVV10", "program": "our DFT code", "energy_above_hull_meV_per_atom": 12, "magnetic_order": "ferromagnetic", "kind_of_order_is_decided_in_this_method": false}, "notes_on_the_results": {"notes": ["The remaining notes are on the crystal's structure and ground state.", "Its volume ends 6% smaller than in the measured structure from which it began. The calculation leaves out thermal and zero-point expansion.", "The magnetic order is undecided, since the lowest states are too close to rank with confidence.", "The electrons with a U may settle in several states, and this is the lowest that a search found in this cell."]}, "run_times": {"this_property": ["Our DFT code, r²SCAN+U+rVV10 single point with density of states (64 atoms, 48 k-points, 320-point k-mesh for the density of states, spin-polarised): 7.8 min on 16 vCPUs (AMD EPYC)."]}}